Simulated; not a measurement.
{"formula": "RbGaHfSe3", "space_group": "P2_1/m", "property": "band gap", "method": {"name": "HSE06, without phonons or spin–orbit coupling, but for the values that name the coupling", "program": "dft", "known_error": "In our tests on 27 semiconductors to which it gave under 1 eV, HSE06 missed the measured gap by 0.2 eV on average."}, "notes": ["The change that spin–orbit coupling makes to the gap is from HSE06 made self-consistent with it.", "Coordinates of k are in the reciprocal axes of the conventional cell."], "caution": "The crystal's structure or ground state is in some doubt; see the notes after the results.", "values": {"band_gap_eV": 0.49, "gap_type": "indirect", "valence_top_at": "zone-boundary point k = (0.5, 0, −0.5)", "conduction_bottom_at": "Γ", "least_direct_gap_eV": 0.53, "least_direct_gap_at": "Γ", "band_gap_with_spin_orbit_eV": 0.49, "least_direct_gap_with_spin_orbit_eV": 0.53}, "structure": {"cell": {"a": 8.214, "b": 3.83, "c": 10.858, "beta": 101.03}, "sites": [["Rb", "2e", 0.2298, 0.25, 0.3122], ["Ga", "2e", 0.1082, 0.25, 0.6058], ["Hf", "2e", 0.6473, 0.25, 0.1415], ["Se", "2e", 0.1259, 0.25, 0.8551], ["Se", "2e", 0.5895, 0.25, 0.8856], ["Se", "2e", 0.6675, 0.25, 0.3836]], "relaxed_in": "r²SCAN+rVV10", "starting_structure": "a calculated one from the Open Quantum Materials Database"}, "ground_state": {"method": "r²SCAN+rVV10", "program": "dft", "energy_above_hull_meV_per_atom": 61, "band_gap_eV": 0.22, "band_gap_with_spin_orbit_eV": 0.22, "magnetic_order": "none"}, "notes_on_the_results": {"notes": ["The coupling changes the ground state's gap by at most a third, and on average narrows its direct gaps by under a third of the least one, so the bands are taken not to be inverted by it.", "The remaining notes are on the crystal's structure and ground state.", "Started from a learned potential's guess instead, DFT relaxes the crystal into another form, with space group P2_1/m and 27.65 Å³ per atom, which is 17 meV per atom lower, and which the energy above the hull doesn't count."]}, "run_times": {"this_property": ["HSE06 single point with band energies, 6 runs (12 atoms): from 14 s (18 k-points, bands at 5 k-points) to 27 s (48 k-points, bands at 6 k-points) on 16 vCPUs (AMD EPYC), summing to 2.0 min.", "HSE06+SOC single point with band energies, 2 runs (12 atoms, 30 k-points): 95 s (bands at 2 k-points) and 1.8 min (bands at 7 k-points) on 32 vCPUs (AMD EPYC).", "Together these used 2.3 vCPU-hours."]}}